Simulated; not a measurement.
{"formula": "In4Sn3O12", "space_group": "P-1", "property": "elastic stiffness", "method": {"name": "r²SCAN, from the stresses under strains of about 1% with the atoms relaxed, at 0 K", "program": "dft", "known_error": "In our tests of r²SCAN on semiconductors and insulators without moments, the bulk modulus was typically 6% from the measured one (167 crystals), and the shear modulus 4%, mostly too high (57)."}, "notes": ["The constants are the independent ones, in Voigt's notation, with x along a and y in the plane of a and b.", "The first three moduli are a polycrystal's, as Hill's means of Reuss's and Voigt's bounds, and they give the sound speeds and the Debye temperature. The hydrostatic bulk modulus is a single crystal's, in the limit of zero pressure. The minimum conductivity is Cahill's estimate of what vibrations alone would carry in the same solid fully disordered, at high temperature, and isn't the crystal's.", "An elastically stable crystal can still have unstable vibrations.", "The values leave out spin–orbit coupling.", "The remaining notes are on the crystal's structure and ground state.", "The gap of an oxide of Zn, Cd, In or tetravalent Sn in r²SCAN is often half the real one."], "values": {"bulk_modulus_GPa": 181, "shear_modulus_GPa": 69.5, "young_modulus_GPa": 185, "poisson_ratio": 0.33, "elastically_stable": true, "elastic_constants_GPa": {"C11": 272, "C12": 154, "C13": 144, "C22": 248, "C23": 134, "C33": 255, "C44": 81.3, "C55": 82.3, "C66": 89.4, "C14": -10.8, "C15": 2.0, "C16": 14.5, "C24": 8.7, "C25": -14.5, "C26": 7.0, "C34": -0.6, "C35": 22.7, "C36": -20.0, "C45": -15.3, "C46": -7.4, "C56": -2.6}, "density_g_per_cm3": 7.23, "hydrostatic_bulk_modulus_GPa": 181, "bulk_modulus_bounds_GPa": [181, 182], "shear_modulus_bounds_GPa": [65.5, 73.5], "universal_anisotropy_index": 0.62, "bulk_over_shear_modulus": 2.61, "young_moduli_along_x_y_z_GPa": [151, 138, 145], "linear_compressibilities_along_x_y_z_per_TPa": [1.43, 2.0, 2.1], "longitudinal_sound_speed_km_per_s": 6.16, "transverse_sound_speed_km_per_s": 3.1, "mean_sound_speed_km_per_s": 3.48, "debye_temperature_K": 450, "minimum_lattice_thermal_conductivity_W_per_m_K": 1.3}, "measured": ["Measured on In4Sn3O12 (rhombohedral, R-3): density 7.303 g/cm³ (calculated from X-ray cell).", "Measured on In4Sn3O12 (rhombohedral, fluorite-related, R-3): density 7.3 g/cm³ (theoretical (X-ray) density)."], "structure": {"cell": {"a": 6.175, "b": 6.278, "c": 12.513, "alpha": 99.46, "beta": 99.6, "gamma": 99.27}, "sites": [["In", "2i", 0.105, 0.1345, 0.4068], ["In", "2i", 0.185, 0.3931, 0.6838], ["In", "2i", 0.2025, 0.396, 0.1857], ["In", "2i", 0.3623, 0.6845, 0.9484], ["Sn", "2i", 0.1017, 0.1415, 0.9087], ["Sn", "2i", 0.3588, 0.6758, 0.4486], ["Sn", "2i", 0.4942, 0.9945, 0.7473], ["O", "2i", 0.0745, 0.4132, 0.8415], ["O", "2i", 0.0869, 0.8368, 0.9626], ["O", "2i", 0.0904, 0.8188, 0.4601], ["O", "2i", 0.0952, 0.4228, 0.3424], ["O", "2i", 0.1818, 0.0452, 0.1999], ["O", "2i", 0.1816, 0.0555, 0.7039], ["O", "2i", 0.311, 0.4089, 0.0374], ["O", "2i", 0.3298, 0.4268, 0.5434], ["O", "2i", 0.4075, 0.7004, 0.2895], ["O", "2i", 0.4161, 0.6826, 0.7795], ["O", "2i", 0.4309, 0.1012, 0.9031], ["O", "2i", 0.4545, 0.1117, 0.4111]], "relaxed_in": "r²SCAN", "starting_structure": "a calculated one from the Materials Project"}, "ground_state": {"method": "r²SCAN", "program": "dft", "energy_above_hull_meV_per_atom": 39, "magnetic_order": "none"}, "run_times": {"this_property": ["r²SCAN relaxation in a fixed cell for the elastic constants, 6 runs (38 atoms, 40 k-points): from 28 s (4 steps) to 54 s (5 steps) on 16 vCPUs (AMD EPYC), summing to 4.0 min.", "r²SCAN relaxation in a fixed cell for the elastic constants, 6 runs (38 atoms, 40 k-points): from 4 s (3 steps) to 4 s (5 steps) on one H100 GPU, summing to 24 s.", "r²SCAN relaxation in a fixed cell for the elastic constants (38 atoms, 40 k-points, 5 steps): 3.1 min on 4 vCPUs (Intel Xeon Platinum 8259CL).", "Together these used 76 vCPU-minutes and 24 s of an H100."]}}